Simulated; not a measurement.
{"formula": "La3Ta2As2N4", "space_group": "I4/mmm", "property": "electric field gradients and quadrupole couplings", "method": {"name": "r²SCAN", "program": "dft", "known_error": "In our tests on 74 crystals, 83 quadrupole couplings of various elements lay typically 10% from the measured ones, and within 25% four times in five, though small ones can be far off."}, "notes": ["The gradients are for atoms at rest. Vzz is the tensor's principal value of largest size. A coupling is the size of eQVzz/h, for the isotope's tabulated quadrupole moment Q (Stone, IAEA, INDC(NDS)-0833, 2021). A site's number counts its element's sites in the structure's order.", "Spin–orbit coupling is left out, which can move the gradients at and beside Ta. In our tests it moved some heavy elements' by next to nothing, and Bi's in Bi₂Se₃ by over half."], "caution": "Some of these results are doubtful; see the notes after them.", "structure": {"cell": {"a": 4.159, "c": 22.662}, "sites": [["La", "2a", 0, 0, 0], ["La", "4e", 0, 0, 0.1608], ["Ta", "4e", 0, 0, 0.4152], ["As", "4e", 0, 0, 0.3034], ["N", "8g", 0, 0.5, 0.0755]], "relaxed_in": "r²SCAN", "starting_structure": "a calculated one from the Alexandria database"}, "values": {"sites": {"La1": {"Vzz_1e21_V_per_m2": -1.17, "asymmetry": 0.0, "isotope": "139La", "quadrupole_coupling_size_MHz": 5.81, "highest_NQR_line_MHz": 1.25}, "La2": {"Vzz_1e21_V_per_m2": 9.24, "asymmetry": 0.0, "isotope": "139La", "quadrupole_coupling_size_MHz": 46.0, "highest_NQR_line_MHz": 9.86}, "Ta": {"Vzz_1e21_V_per_m2": 52.6, "asymmetry": 0.0, "isotope": "181Ta", "quadrupole_coupling_size_MHz": 4032, "highest_NQR_line_MHz": 864}, "As": {"Vzz_1e21_V_per_m2": 2.84, "asymmetry": 0.0, "Vzz_axis": "along c (towards a neighbouring Ta)", "isotope": "75As", "quadrupole_coupling_size_MHz": 21.4, "highest_NQR_line_MHz": 10.7}, "N": {"Vzz_1e21_V_per_m2": 3.2, "asymmetry": 0.39, "isotope": "14N", "quadrupole_coupling_size_MHz": 1.58, "highest_NQR_line_MHz": 1.34}}}, "ground_state": {"method": "r²SCAN", "program": "dft", "energy_above_hull_meV_per_atom": 95, "magnetic_order": "none"}, "notes_on_the_results": {"notes": ["At As, a coarser mesh of k-points changes the gradient by 6%.", "By Löwdin's projections, As's p orbital along the axis of Vzz holds 1.23 electrons, and the two across it 1.28 each on average. These counts move charge from anions to cations, so they compare only between sites with like neighbours, and to about 0.03 electron. In our tests an imbalance of under 0.2 electron followed the gradient poorly.", "At La1, La2, Ta and N, a coarser mesh of k-points may change the gradient by up to a quarter, or by 0.04 × 10²¹ V/m² where it is small."]}, "run_times": {"this_property": ["r²SCAN single point with electric field gradients (11 atoms, 1,125 k-points): 11 s on 16 vCPUs (AMD EPYC).", "r²SCAN single point with electric field gradients (11 atoms, 576 k-points): 20 s on 4 vCPUs (AMD EPYC).", "r²SCAN single point (11 atoms, 576 k-points): 25 s on 4 vCPUs (AMD EPYC).", "Together these used 5.9 vCPU-minutes."]}}